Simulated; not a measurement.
{"formula": "K2Mg3S4", "space_group": "P2/c", "property": "orbital make-up of the electronic states", "method": {"name": "r²SCAN+rVV10, with Löwdin's projections of the states", "program": "our DFT code", "known_error": "In our tests on 61 crystals, our DFT code and VASP agreed within 0.05 eV on a centre and 1 point on a share nine times in ten, but another choice of orbitals often changes a share by 10 to 60% of itself, and typically moves a centre by 0.1 eV, or by 0.3 for an early metal's d and 0.7 for a metal's p."}, "notes": ["Our DFT code projects the states on free atoms' orbitals, made orthogonal by Löwdin's method, and our own script averages over energy, so counts and shares are approximate.", "A shell's centre is the mean energy of the middle 80% of its filled states, over all its element's atoms, and its marks are the means around their 10% and 90% points. Its count includes its share of the bonds, so a formally empty shell has one too.", "Energies are from the valence-band top, and states are counted down to −17 eV. A shell may have gaps between its marks, so its centre is a mean and needn't be a level. Weight in a distant band can pull a mark far out, and the centre too.", "The shares of the highest filled and the lowest empty state are means over any states that are degenerate with them. Those within 0.3 eV can differ, since a flatter band nearby can outweigh that state.", "The remaining notes are on the crystal's structure and ground state.", "The gap in r²SCAN+rVV10 is typically 20 to 30% too narrow, by our tests."], "caution": "Some of these results are doubtful; see the notes after them.", "structure": {"cell": {"a": 7.293, "b": 5.985, "c": 11.008, "beta": 112.14}, "sites": [["K", "2a", 0, 0, 0], ["K", "2e", 0, 0.4983, 0.25], ["Mg", "2f", 0.5, 0.7506, 0.25], ["Mg", "4g", 0.4993, 0.25, 0.0294], ["S", "4g", 0.2887, 0.0329, 0.8319], ["S", "4g", 0.2886, 0.4656, 0.5624]], "relaxed_in": "r²SCAN+rVV10", "starting_structure": "a calculated one from the Open Quantum Materials Database"}, "values": {"filled_shells": {"K 3p": {"electrons_per_atom": 6.0, "centre_eV": -12.82, "lower_mark_eV": -12.9, "upper_mark_eV": -12.7}, "S 3p": {"electrons_per_atom": 5.4, "centre_eV": -1.22, "lower_mark_eV": -2.7, "upper_mark_eV": -0.3}}, "shares_within_0.3_eV_of_the_valence_band_top_percent": {"S 3p": 97, "the rest": 3}, "shares_within_0.3_eV_of_the_conduction_band_bottom_percent": {"S 3p": 5, "the rest": 95}, "shares_of_the_highest_filled_state_percent": {"S 3p": 98, "the rest": 2}, "shares_of_the_lowest_empty_state_percent": {"S 3p": 2, "the rest": 98}}, "ground_state": {"method": "r²SCAN+rVV10", "program": "our DFT code", "energy_above_hull_meV_per_atom": 20, "magnetic_order": "none"}, "notes_on_the_results": {"notes": ["The highest energy at which K 3p holds most of the states is −12.70 eV, and the next band begins 1.00 eV above that.", "The rest of the states lies in shells that aren't named, such as most elements' outer s, or in no orbital, as between the atoms. At the conduction-band bottom it is so large that the named shells are a poor description. Most metals' empty p shells aren't projected on, so their neighbours' counts and shares take in part of that weight."]}, "run_times": {"this_property": ["Our DFT code, r²SCAN+rVV10 single point with density of states (18 atoms, 60 k-points, 480-point k-mesh for the density of states): 76 s on 16 vCPUs (Intel Xeon)."]}}